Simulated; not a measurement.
{"property": "hyperfine couplings of a paramagnetic defect, as ESR and ENDOR would see them", "host": "wurtzite AlN", "formula": "AlN", "defect": "vanadium (V, which isn't a vacancy) on a site of Al", "symbol": "V_Al", "charge": -1, "spin_S": "3/2", "method": "Every coupling is calculated by DFT, and not measured, in the plane-wave PAW program VASP 6.6.1 (a patched build), with the tensors as in Szász, Hornos, Marsman and Gali (Phys. Rev. B 88, 075202). Each is under its method's name: the screened hybrid HSE06; DD-PBE0, an unscreened hybrid with a share of 1/ε∞ = 0.236 of exact exchange (with ε∞ from r²SCAN in our DFT code); the meta-GGA r²SCAN; or the GGA PBEsol. With less exact exchange a trapped carrier tends to spread further. The cell has 160 sites, on r²SCAN's lattice from our DFT code, with the Γ point alone, a cutoff of 400 eV and the PAW files Al_GW, N and V_pv. The starting structure and the spin came from an earlier search over sites, shapes and spins, in r²SCAN and HSE06 in our DFT code. HSE06 relaxed it at that spin, aiming at forces under 0.05 eV/Å. Each method was then made self-consistent at that one structure and spin, from HSE06's orbitals. To show the one k-point's error, which is probably smaller in the hybrids, PBEsol was also run on a 2×2×2 Monkhorst–Pack mesh. The contact term includes VASP's perturbative term for the core's polarisation at N and V, which VASP finds with a GGA's potential in every method. It leaves out the frozen core's polarisation at Al. No zero-field splitting is given, since this method can't give one for spins on heavier atoms or on separate anions. The calculation is scalar-relativistic, with no spin–orbit coupling, and so has no g shift and no orbital term. It has no vibrations either. Nuclear spins, moments and abundances are from EasySpin's table, after Stone (IAEA INDC(NDS)-0658 and 0650). For V the quadrupole moment is from Stone's later table (INDC(NDS)-0833).", "lab_check": "For transition-metal guests' own nuclei, the method missed its check against 28 measured couplings: HSE06's median error in a coupling's size was 39%, with 8 within 30%. DD-PBE0's was 39%, r²SCAN's 51% and PBEsol's 48%. Even the 16 d³ and d⁵ ions of V to Fe, which have little orbital moment, were all too small in size in HSE06, by 30 to 57%. The 5 d⁷ and d⁸ ions of Co, Ni and Cu, whose orbital term is left out, were all too large, by 15 to 216%. For nuclei other than transition-metal guests' own, the method passed its check against 73 measured couplings of 45 centres: HSE06's median error in a coupling's size was 7%, with 65 within 30%. DD-PBE0's was 7%, r²SCAN's 10% and PBEsol's 19%. HSE06's median error in 16 measured quadrupole couplings' sizes was 8%, and 58 of 71 centres had the point group of their source's model. Signs weren't checked, and many of the measured values were read from abstracts or from others' tables. Another 8 measured centres have no finished calculation.", "known_error": "In tests in HSE06 on a few centres, the largest coupling of the atom with the most spin changed by up to 7% in a cell twice as large (5 centres, in SiC, AlN, Si₃N₄ and HfO₂), by up to 3% with a higher cutoff and finer grids (9 centres), and by under 1% when relaxed further (10). In the first two of those tests, weaker couplings changed by up to 11% and 6%. All of those were at the Γ point. For five more centres in smaller cells of InGaZnO₄, In₂O₃ and ZnO, three of them at a mean-value point, the higher cutoff and finer grids changed none by over 4%. In narrower gaps the spin reaches further, and the errors are larger: for Se⁺ in Si, in PBEsol, 512 sites on a mesh changed the nearest Si's coupling by about 20%, and a weaker one by over a factor of two. Each PAW file was tested on a few small radicals or free ions, against all-electron X2C in PySCF in the same functional, with the coupling's operator by our own code. Each isotope below has VASP's error in a for the worst test with s-like spin, and for the worst with pure p or d spin, whose a comes from polarisation alone, where there was such a test. Those errors are percentages of the all-electron HSE06 value, and a positive one lies on the side away from zero. With p or d spin, much of r²SCAN's and PBEsol's difference from HSE06 in a is this error in the core's treatment, so b and the atoms' spins compare the functionals more fairly. The field gradients weren't tested in that way. Quadrupole couplings of B, Zn, Ga, Ge and In may be somewhat off. Searching 47 defects again, with three times the random moves, found a state that was over 0.1 eV lower at 5 of their 154 stable charges (3%), all in oxides.", "definitions": "Couplings are for H = S·A·I, with the state's whole spin S, and include the sign of the isotope's magnetic moment. The isotropic part a is the contact term. The axial part b is half of the dipolar principal value of largest size, so an axial tensor has a + 2b along its axis and a − b across it. At g = 2, 28.0 MHz splits a line by 1 mT. Vzz is the electric field gradient's principal value of largest size, and η is |Vxx − Vyy|/|Vzz|. In the methods other than HSE06, b and Vzz are from the principal values whose axes lie nearest to HSE06's. An atom's spin is the net spin, in electrons, of all the space that is nearer to it than to any other atom, so a vacancy's is shared among its neighbours. The parts by angular momentum are those within its PAW sphere, which misses much of a diffuse orbital and can take in some of a neighbour's. Places are in Å from the defect's middle. They and the axes are in the Cartesian frame of the primitive cell below. A small v is a vacancy.", "notes": ["Spin lies in the d shell of V. Except in high-spin d⁵ and octahedral d³, the missing orbital term can change its couplings by up to a factor of three, or even their sign.", "The quadrupole coupling of Al may be somewhat too small, through its PAW file."], "structure_in_HSE06": {"in_words": "One V lies on a 4-fold site of Al, with 4 N at 2.06 to 2.11 Å.", "atoms_as_element_x_y_z_spin": ["V 0.00 0.00 0.00 2.57", "N 1.71 0.99 -0.58 0.05", "N 0.00 -1.98 -0.56 0.03", "N -1.72 0.99 -0.58 0.06", "N 0.00 -0.01 2.11 0.06"]}, "spin_on_all_atoms_by_element": {"HSE06": {"Al": 0.18, "N": 0.26, "V": 2.56}, "DD-PBE0": {"Al": 0.18, "N": 0.26, "V": 2.56}, "r²SCAN": {"Al": 0.2, "N": 0.29, "V": 2.51}, "PBEsol": {"Al": 0.28, "N": 0.33, "V": 2.4}, "PBEsol on the mesh": {"Al": 0.27, "N": 0.33, "V": 2.4}}, "isotopes": {"⁵¹V": {"I": "7/2", "γ/2π_MHz/T": 11.213, "Q_barn": -0.052, "natural_abundance_percent": 99.75, "tests_on_radicals": {"with pure d spin": {"all_electron_a_in_HSE06_MHz": -278, "VASP's_error_percent": {"HSE06": 1, "PBEsol": 5}}}}, "²⁷Al": {"I": "5/2", "γ/2π_MHz/T": 11.103, "Q_barn": 0.1466, "natural_abundance_percent": 100.0, "tests_on_radicals": {"with s-like spin": {"all_electron_a_in_HSE06_MHz": 640, "VASP's_error_percent": {"HSE06": -1, "r²SCAN": -5, "PBEsol": 0}}, "with pure p spin": {"all_electron_a_in_HSE06_MHz": -118, "VASP's_error_percent": {"HSE06": 4, "r²SCAN": 11, "PBEsol": -4}}, "VASP's_error_in_b_in_HSE06_percent": 0}}, "¹⁴N": {"I": "1", "γ/2π_MHz/T": 3.078, "Q_barn": 0.02044, "natural_abundance_percent": 99.632, "tests_on_radicals": {"with s-like spin": {"all_electron_a_in_HSE06_MHz": 127, "VASP's_error_percent": {"HSE06": 2, "r²SCAN": 13, "PBEsol": 5}}, "with pure p spin": {"all_electron_a_in_HSE06_MHz": 26.2, "VASP's_error_percent": {"HSE06": 6, "r²SCAN": 67, "PBEsol": 22}}, "VASP's_error_in_b_in_HSE06_percent": 3}}}, "about_the_shells": "No symmetry was imposed on the runs. The approximate point group has those of the crystal's operations that keep the nearby atoms within 0.07 Å (0.2 Å in a flexible network, if its bonds match), and the main spins and their couplings within 15%, in HSE06 or on a mesh if one was run. Spins and tensors are averaged over it, since the supercell and its k-point often have less symmetry than the defect. Where they split like nuclei by more than that, the group found is too low. A shell is the nuclei of one element that lie about as far from the defect's middle and whose principal values match within about 5% of the largest, by symmetry or by chance. Its values are their mean, and its place, neighbours and axis are those of one of them. Only the defect's own atoms, those with the most spin and the most strongly coupled are given, and none that lies nearly as close to the defect's image in the next cell. The values are for one frozen structure, whose spin can be gathered on fewer atoms than ESR finds. A real centre that hops or tunnels between like distortions shows their average, and one on another of the host's sites may differ.", "approximate_point_group": "C1", "shells": [{"nucleus": "⁵¹V", "count": 1, "role": "the defect's own and the one with the most spin in HSE06", "place_Å": "0.00 0.00 0.00", "neighbours": "4 N at 2.06 to 2.11 Å", "spin_on_each_atom": {"HSE06": 2.565, "DD-PBE0": 2.558, "r²SCAN": 2.508, "PBEsol": 2.4, "PBEsol on the mesh": 2.401}, "spin_in_its_sphere_in_HSE06": {"s": 0.018, "p": 0.035, "d": 2.387}, "isotropic_a_MHz": {"HSE06": -87.8, "DD-PBE0": -88.3, "PBEsol": -73.2, "PBEsol on the mesh": -73.0}, "core's_part_of_a_in_HSE06_MHz": -204, "axial_b_MHz": {"HSE06": 10.4, "DD-PBE0": 10.3, "r²SCAN": 10.3, "PBEsol": 9.78, "PBEsol on the mesh": 9.68}, "principal_values_in_HSE06_MHz": [-107, -89.3, -67.0], "quadrupole_coupling_eQVzz/h_MHz": {"HSE06": 6.53, "DD-PBE0": 6.53, "r²SCAN": 6.63, "PBEsol": 6.49, "PBEsol on the mesh": 6.4}, "η_in_HSE06": 0.95}, {"nucleus": "²⁷Al", "count": 1, "place_Å": "-3.12 0.01 0.07", "from_the_nearest_atom_with_the_most_spin_Å": 3.12, "neighbours": "4 N at 1.83 to 1.91 Å", "spin_on_each_atom": {"HSE06": 0.016, "DD-PBE0": 0.017, "r²SCAN": 0.015, "PBEsol": 0.026, "PBEsol on the mesh": 0.024}, "spin_in_its_sphere_in_HSE06": {"s": 0.003, "p": 0.003, "d": 0.002}, "isotropic_a_MHz": {"HSE06": 7.92, "DD-PBE0": 8.04, "r²SCAN": 9.07, "PBEsol": 10.7, "PBEsol on the mesh": 9.81}, "axial_b_MHz": {"HSE06": 0.54, "DD-PBE0": 0.54, "r²SCAN": 0.54, "PBEsol": 0.45, "PBEsol on the mesh": 0.48}, "principal_values_in_HSE06_MHz": [8.99, 7.67, 7.09], "axis_of_b_in_HSE06": "0.92 0.29 -0.26", "quadrupole_coupling_eQVzz/h_MHz": {"HSE06": -4.95, "DD-PBE0": -4.95, "r²SCAN": -4.7, "PBEsol": -4.57, "PBEsol on the mesh": -4.61}, "η_in_HSE06": 0.36}, {"nucleus": "²⁷Al", "count": 1, "place_Å": "3.12 0.01 0.07", "from_the_nearest_atom_with_the_most_spin_Å": 3.13, "neighbours": "4 N at 1.84 to 1.90 Å", "spin_on_each_atom": {"HSE06": 0.008, "DD-PBE0": 0.008, "r²SCAN": 0.01, "PBEsol": 0.011, "PBEsol on the mesh": 0.011}, "spin_in_its_sphere_in_HSE06": {"s": 0.002, "p": 0.002, "d": 0.001}, "isotropic_a_MHz": {"HSE06": 6.83, "DD-PBE0": 6.95, "r²SCAN": 8.47, "PBEsol": 8.91, "PBEsol on the mesh": 7.84}, "axial_b_MHz": {"HSE06": 0.68, "DD-PBE0": 0.68, "r²SCAN": 0.64, "PBEsol": 0.65, "PBEsol on the mesh": 0.66}, "principal_values_in_HSE06_MHz": [8.19, 6.22, 6.09], "axis_of_b_in_HSE06": "0.97 -0.18 0.17", "quadrupole_coupling_eQVzz/h_MHz": {"HSE06": -3.99, "DD-PBE0": -3.98, "r²SCAN": -3.87, "PBEsol": -3.65, "PBEsol on the mesh": -3.68}, "η_in_HSE06": 0.66}, {"nucleus": "²⁷Al", "count": 1, "place_Å": "-1.56 2.69 0.07", "from_the_nearest_atom_with_the_most_spin_Å": 3.11, "neighbours": "4 N at 1.83 to 1.91 Å", "spin_on_each_atom": {"HSE06": 0.029, "DD-PBE0": 0.029, "r²SCAN": 0.033, "PBEsol": 0.037, "PBEsol on the mesh": 0.038}, "spin_in_its_sphere_in_HSE06": {"s": 0.002, "p": 0.004, "d": 0.004}, "isotropic_a_MHz": {"HSE06": 6.09, "DD-PBE0": 6.19, "r²SCAN": 6.22, "PBEsol": 8.86, "PBEsol on the mesh": 8.4}, "axial_b_MHz": {"HSE06": -0.52, "DD-PBE0": -0.52, "r²SCAN": -0.56, "PBEsol": -0.58, "PBEsol on the mesh": -0.59}, "principal_values_in_HSE06_MHz": [6.83, 6.38, 5.06], "axis_of_b_in_HSE06": "-0.54 -0.30 0.78", "quadrupole_coupling_eQVzz/h_MHz": {"HSE06": -5.34, "DD-PBE0": -5.33, "r²SCAN": -5.0, "PBEsol": -4.96, "PBEsol on the mesh": -4.95}, "η_in_HSE06": 0.23}, {"nucleus": "²⁷Al", "count": 2, "place_Å": "1.58 0.92 -2.42", "from_the_nearest_atom_with_the_most_spin_Å": 3.03, "neighbours": "4 N at 1.85 to 1.91 Å", "spin_on_each_atom": {"HSE06": 0.005, "DD-PBE0": 0.005, "r²SCAN": 0.006, "PBEsol": 0.008, "PBEsol on the mesh": 0.009}, "spin_in_its_sphere_in_HSE06": {"s": 0.002, "p": 0.001, "d": 0.001}, "isotropic_a_MHz": {"HSE06": 5.06, "DD-PBE0": 5.14, "r²SCAN": 5.64, "PBEsol": 6.43, "PBEsol on the mesh": 6.25}, "axial_b_MHz": {"HSE06": 0.65, "DD-PBE0": 0.65, "r²SCAN": 0.61, "PBEsol": 0.58, "PBEsol on the mesh": 0.58}, "principal_values_in_HSE06_MHz": [6.35, 4.53, 4.3], "axis_of_b_in_HSE06": "-0.40 -0.23 0.89", "quadrupole_coupling_eQVzz/h_MHz": {"HSE06": -2.03, "DD-PBE0": -2.02, "r²SCAN": -1.86, "PBEsol": -1.72, "PBEsol on the mesh": -1.78}, "η_in_HSE06": 0.66}, {"nucleus": "²⁷Al", "count": 1, "place_Å": "0.00 -1.80 2.57", "from_the_nearest_atom_with_the_most_spin_Å": 3.14, "neighbours": "4 N at 1.84 to 1.91 Å", "spin_on_each_atom": {"HSE06": 0.011, "DD-PBE0": 0.011, "r²SCAN": 0.012, "PBEsol": 0.017, "PBEsol on the mesh": 0.017}, "spin_in_its_sphere_in_HSE06": {"s": 0.002, "p": 0.003, "d": 0.002}, "isotropic_a_MHz": {"HSE06": 5.38, "DD-PBE0": 5.46, "r²SCAN": 6.25, "PBEsol": 6.34, "PBEsol on the mesh": 6.57}, "axial_b_MHz": {"HSE06": 0.48, "DD-PBE0": 0.48, "r²SCAN": 0.47, "PBEsol": 0.4, "PBEsol on the mesh": 0.41}, "principal_values_in_HSE06_MHz": [6.35, 5.15, 4.64], "axis_of_b_in_HSE06": "-0.03 0.87 -0.48", "quadrupole_coupling_eQVzz/h_MHz": {"HSE06": -4.79, "DD-PBE0": -4.79, "r²SCAN": -4.59, "PBEsol": -4.41, "PBEsol on the mesh": -4.52}, "η_in_HSE06": 0.6}, {"nucleus": "²⁷Al", "count": 1, "place_Å": "0.00 -1.83 -2.42", "from_the_nearest_atom_with_the_most_spin_Å": 3.03, "neighbours": "4 N at 1.86 to 1.91 Å", "spin_on_each_atom": {"HSE06": 0.006, "DD-PBE0": 0.007, "r²SCAN": 0.007, "PBEsol": 0.01, "PBEsol on the mesh": 0.01}, "spin_in_its_sphere_in_HSE06": {"s": 0.001, "p": 0.001, "d": 0.001}, "isotropic_a_MHz": {"HSE06": 4.71, "DD-PBE0": 4.79, "r²SCAN": 5.03, "PBEsol": 6.04, "PBEsol on the mesh": 6.13}, "axial_b_MHz": {"HSE06": 0.66, "DD-PBE0": 0.65, "r²SCAN": 0.62, "PBEsol": 0.59, "PBEsol on the mesh": 0.59}, "principal_values_in_HSE06_MHz": [6.03, 4.22, 3.89], "axis_of_b_in_HSE06": "0.01 0.52 0.85", "quadrupole_coupling_eQVzz/h_MHz": {"HSE06": -1.5, "DD-PBE0": -1.49, "r²SCAN": -1.3, "PBEsol": -1.27, "PBEsol on the mesh": -1.27}, "η_in_HSE06": 0.99}, {"nucleus": "¹⁴N", "count": 1, "place_Å": "-1.72 0.99 -0.58", "from_the_nearest_atom_with_the_most_spin_Å": 2.07, "neighbours": "3 Al at 1.83 to 1.85 Å and 1 V at 2.07 Å", "spin_on_each_atom": {"HSE06": 0.061, "DD-PBE0": 0.062, "r²SCAN": 0.065, "PBEsol": 0.07, "PBEsol on the mesh": 0.07}, "spin_in_its_sphere_in_HSE06": {"s": -0.002, "p": 0.009}, "isotropic_a_MHz": {"HSE06": -1.88, "DD-PBE0": -1.85, "r²SCAN": -0.65, "PBEsol": -2.05, "PBEsol on the mesh": -2.0}, "core's_part_of_a_in_HSE06_MHz": -0.34, "axial_b_MHz": {"HSE06": -0.53, "DD-PBE0": -0.54, "r²SCAN": -0.57, "PBEsol": -0.64, "PBEsol on the mesh": -0.63}, "principal_values_in_HSE06_MHz": [-2.95, -1.79, -0.9], "quadrupole_coupling_eQVzz/h_MHz": {"HSE06": 0.29, "DD-PBE0": 0.29, "r²SCAN": 0.24, "PBEsol": 0.23, "PBEsol on the mesh": 0.23}, "η_in_HSE06": 0.77}], "agreement_between_methods": {"about": "Each is against HSE06. The overlap is 1 − Σ|s − s′|/Σ(|s| + |s′|) over all atoms, and is 1 where their spins are the same. The counts and the mean are over the shells above that have a principal value of 5 MHz or more in HSE06, and the mean is of the changes' sizes, in the principal value whose axis lies nearest to that of HSE06's largest. DD-PBE0 has nearly HSE06's share of exact exchange in this host, so their agreement is little test.", "DD-PBE0": {"overlap_of_the_atoms'_spins": 1.0, "shells_with_the_same_sign_of_a": "7 of 7", "same_strongest_shell": true, "mean_change_in_the_largest_principal_value_percent": 1}, "r²SCAN": {"overlap_of_the_atoms'_spins": 0.98, "shells_with_the_same_sign_of_a": "7 of 7", "same_strongest_shell": true, "mean_change_in_the_largest_principal_value_percent": 14}, "PBEsol": {"overlap_of_the_atoms'_spins": 0.94, "shells_with_the_same_sign_of_a": "7 of 7", "same_strongest_shell": true, "mean_change_in_the_largest_principal_value_percent": 23}}, "host_crystal": {"space_group": "P6_3mc", "primitive_cell_Å": ["3.1071 0.0000 0.0000", "-1.5536 2.6908 0.0000", "0.0000 0.0000 4.9789"], "supercell_matrix": [[-4, 0, 0], [1, -2, 2], [2, 5, 0]], "nearest_image_Å": 12.4}, "run_times": ["a rough start in PBEsol or PBEsol+U, an HSE06 relaxation, and the couplings in HSE06 and then in the three other methods, and in PBEsol on a mesh, in VASP (160 atoms): 3,337 s on 16 vCPUs (Intel Xeon)."]}